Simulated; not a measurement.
{"formula": "Cr2MnGa", "space_group": "Imm2", "property": "plasma frequency and Fermi velocity", "method": {"name": "r²SCAN", "program": "The DFT code and BoltzTraP2 26.3.1", "known_error": "In our tests on 28 metals, its plasma frequencies missed the measured ones by 13% in the median and were mostly too high, most of all in the magnets Fe and FeSn, at 1.7 and 2.6 times the measured."}, "notes": ["BoltzTraP2 interpolated the bands from 770 irreducible k-points. The sums over the Fermi surface are at 300 K, without spin–orbit coupling. The plasma frequency is Drude's, unscreened. All electrons are taken to have one mean free path λ, which isn't calculated. Correlations that make electrons heavier are left out.", "These are the figures of the magnetic order that is given, and can change much with that order.", "The remaining notes are on the crystal's structure and ground state.", "r²SCAN puts the magnetic metals Cr, Fe and Co too low in energy beside many of their compounds, so one that has been made can seem unstable, most of all where that element is among its competing phases.", "r²SCAN can give a metal moments that are too large, or that the real one lacks, and can choose the wrong order.", "r²SCAN's large moments on Cr made several metals' volumes over 5% too large in our tests."], "caution": "The crystal's structure or ground state is in some doubt; see the notes after the results.", "structure": {"cell": {"a": 3.153, "b": 4.228, "c": 8.432}, "sites": [["Cr", "2a", 0, 0, 0], ["Cr", "2b", 0, 0.5, 0.2558], ["Mn", "2a", 0, 0, 0.51], ["Ga", "2b", 0, 0.5, 0.7591]], "relaxed_in": "r²SCAN", "starting_structure": "a calculated one from the Open Quantum Materials Database"}, "values": {"plasma_frequency_eV": 2.91, "rms_fermi_velocity_1e5_m_per_s": 3.08, "resistivity_times_mean_free_path_1e-16_ohm_m2": 18.7, "lowest_plasma_frequency_eV": 1.47, "highest_plasma_frequency_eV": 4.31, "resistivity_times_mean_free_path_along_best_axis_1e-16_ohm_m2": 8.96, "resistivity_times_mean_free_path_along_worst_axis_1e-16_ohm_m2": 63.1}, "ground_state": {"method": "r²SCAN", "program": "dft", "energy_above_hull_meV_per_atom": 44, "magnetic_order": "antiferromagnetic", "kind_of_order_is_decided_in_this_method": false}, "notes_on_the_results": {"notes": ["The plasma frequency is 4.31 eV along a, 2.17 along b and 1.47 along c, with a root mean square of 2.91. On their own k-mesh, these sums have 0.48 states per eV and atom at the Fermi level.", "The resistivity times λ is 8.96 × 10⁻¹⁶ Ω m² along a, 30.6 along b and 63.1 along c, with a harmonic mean of 18.7.", "The remaining notes are on the crystal's structure and ground state.", "The crystal's relaxation began in space group F-43m with 4 atoms in the primitive cell, and didn't keep that symmetry.", "The magnetic order is undecided, since the runs disagree on how the lowest states rank."]}, "run_times": {"this_property": ["r²SCAN single point with band energies, 5 runs (8 atoms, 780 k-points, spin-polarised): from 23 s (bands at 130 k-points) to 48 s (bands at 770 k-points) on 16 vCPUs (AMD EPYC), summing to 2.9 min.", "BoltzTraP2, band interpolation and Boltzmann transport, 3 runs (8 atoms, 10 bands): from 6 s (130 irreducible k-points) to 7 s (770 irreducible k-points) on 4 vCPUs, summing to 19 s.", "Together these used 48 vCPU-minutes."]}}